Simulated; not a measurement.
{"material": "amorphous Hf₀.₆La₀.₄O₁.₅₄N₀.₁₇ on 4H-SiC", "family": "amorphous insulators on GaN and silicon carbide", "design": {"channel": "4H-SiC", "host": "Hf", "guest": "La", "share": 0.4, "nitrogen": 0.1}, "what": "one periodic stack of amorphous Hf₀.₆La₀.₄O₁.₅₄N₀.₁₇ and 4H-SiC(0001), with two interfaces", "formula": "Hf20La13C120H24N7O61Si120", "method": "Quenched from the melt with the learned potential PET-MAD, and partly relaxed in r²SCAN with the channel's inner planes held. The barriers use this stack's line-up, HSE06 edges for the channel, and dielectric-dependent PBE0 edges for the vibrating glass. The channel is two mirrored halves, whose backs are capped with hydrogen and face each other across a gap.", "check_against_measurements": {"summary": "Barriers for holes were compared with 18 photoemission values from three groups, mostly of simple oxides on GaN. A change of insulator within one group's values was 0.63 eV off, against 1.03 eV for predicting no change, but among the metal oxides alone it was hardly better than predicting no change. Barriers for electrons failed the same check (1.6 eV off, no better than no change), and oxynitrides, the interface's own dipole and the other properties are unchecked.", "properties": {"barrier for holes": {"bar": "missed, with an error in a change of 0.63 eV, where 0.5 was allowed and predicting no change gives 1.03", "least_change_taken_as_resolved": "0.65 eV"}}, "failed": {"barrier for electrons": "an error in a change of 1.63 eV, against a bar of 0.50 and 1.60 for predicting no change"}}, "known_limit": "Against 12 measured cases on GaN and SiC, ten of this method's conduction edges were within about 0.8 eV, as often high as low. MgO's was about 3 eV too low, and that of an oxide of Al and Ti 1.5 eV too high. So a change in the barrier for electrons between insulators was no better than predicting none.", "caveats": ["By our own rule, a cell is partly crystallised if its cations' strongest Bragg peak is over half a perfect crystal's. Glassy ones have 0.15 to 0.4 of it, and some lie between.", "The hybrid's gaps of these glasses can miss those of real films by about 2 eV either way. Silica's is 9.9 eV against a measured 8.9 (Afanas'ev and Stesmans, 2000), and MgO's barriers on GaN are 2.3 eV for holes and 0.1 for electrons, against a measured 1.2 and 2.8 (Supardan and colleagues, 2019)."], "against_photoemission": "This very pair wasn't compared. In the check's HfO₂ on 4H-SiC, the insulator's conduction edge over the channel's valence edge is 0.23 eV above one group's measured value, and the barrier for holes is 0.57 eV above one group's measured value. Nitrogen moves the valence edge, and this design may miss by another amount.", "quench_ps": 13.8, "partly_crystallised": false, "strongest_bragg_peak_of_the_cations": 0.38, "barriers_ev": {"electrons": 0.431, "holes": 1.274}, "r2scan_gap_at_one_k_point_ev": 1.497, "largest_force_left_ev_angstrom": 0.082, "structure_from_learned_potential": {"lattice_angstrom": [[9.228, 5.328, 0.0], [-9.228, 5.328, 0.0], [0.0, 0.0, 44.057]], "sites_fractional": [["Si", 0.9958, 0.4916, 0.623], ["Si", 0.1678, 0.8391, 0.6222], ["Si", 0.0019, 0.0006, 0.621], ["Si", 0.1666, 0.3332, 0.6232], ["Si", 0.3279, 0.6665, 0.6244], ["Si", 0.3395, 0.1709, 0.6217], ["Si", 0.5016, 0.5033, 0.6244], ["Si", 0.6662, 0.8315, 0.623], ["Si", 0.5021, 0.0036, 0.6255], ["Si", 0.6675, 0.3327, 0.6171], ["Si", 0.8354, 0.6659, 0.6222], ["Si", 0.8333, 0.1629, 0.6208], ["C", 0.1621, 0.6653, 0.6091], ["C", 0.3375, 0.0023, 0.6082], ["C", 0.1694, 0.1682, 0.608], ["C", 0.3328, 0.5014, 0.6091], ["C", 0.4987, 0.834, 0.6101], ["C", 0.5019, 0.3374, 0.6068], ["C", 0.6678, 0.667, 0.608], ["C", 0.8325, 0.9967, 0.6073], ["C", 0.6663, 0.164, 0.6075], ["C", 0.8358, 0.5, 0.6071], ["C", 0.0005, 0.8338, 0.607], ["C", 0.0, 0.331, 0.6072], ["Si", 0.1657, 0.6661, 0.5657], ["Si", 0.3344, 0.0001, 0.5654], ["Si", 0.1672, 0.1671, 0.5651], ["Si", 0.3333, 0.5005, 0.5659], ["Si", 0.4994, 0.8334, 0.5661], ["Si", 0.5004, 0.3344, 0.5644], ["Si", 0.6666, 0.6668, 0.5654], ["Si", 0.8329, 0.9988, 0.5648], ["Si", 0.6659, 0.1657, 0.5646], ["Si", 0.8339, 0.5002, 0.5645], ["Si", 0.9999, 0.8333, 0.5648], ["Si", 0.0005, 0.3333, 0.5649], ["C", 0.1667, 0.5, 0.5507], ["C", 0.3333, 0.8333, 0.5507], ["C", 0.1667, 1.0, 0.5507], ["C", 0.3333, 0.3333, 0.5507], ["C", 0.5, 0.6667, 0.5507], ["C", 0.5, 0.1667, 0.5507], ["C", 0.6667, 0.5, 0.5507], ["C", 0.8333, 0.8333, 0.5507], ["C", 0.6667, 1.0, 0.5507], ["C", 0.8333, 0.3333, 0.5507], ["C", 0.0, 0.6667, 0.5507], ["C", 0.0, 0.1667, 0.5507], ["Si", 0.1667, 0.5, 0.5077], ["Si", 0.3333, 0.8333, 0.5077], ["Si", 0.1667, 1.0, 0.5077], ["Si", 0.3333, 0.3333, 0.5077], ["Si", 0.5, 0.6667, 0.5077], ["Si", 0.5, 0.1667, 0.5077], ["Si", 0.6667, 0.5, 0.5077], ["Si", 0.8333, 0.8333, 0.5077], ["Si", 0.6667, 1.0, 0.5077], ["Si", 0.8333, 0.3333, 0.5077], ["Si", 0.0, 0.6667, 0.5077], ["Si", 0.0, 0.1667, 0.5077], ["C", 0.1667, 0.6667, 0.4934], ["C", 0.3333, 0.0, 0.4934], ["C", 0.1667, 0.1667, 0.4934], ["C", 0.3333, 0.5, 0.4934], ["C", 0.5, 0.8333, 0.4934], ["C", 0.5, 0.3333, 0.4934], ["C", 0.6667, 0.6667, 0.4934], ["C", 0.8333, 0.0, 0.4934], ["C", 0.6667, 0.1667, 0.4934], ["C", 0.8333, 0.5, 0.4934], ["C", 0.0, 0.8333, 0.4934], ["C", 0.0, 0.3333, 0.4934], ["Si", 0.1667, 0.6667, 0.4506], ["Si", 0.3333, 0.0, 0.4506], ["Si", 0.1667, 0.1667, 0.4506], ["Si", 0.3333, 0.5, 0.4506], ["Si", 0.5, 0.8333, 0.4506], ["Si", 0.5, 0.3333, 0.4506], ["Si", 0.6667, 0.6667, 0.4506], ["Si", 0.8333, 0.0, 0.4506], ["Si", 0.6667, 0.1667, 0.4506], ["Si", 0.8333, 0.5, 0.4506], ["Si", 0.0, 0.8333, 0.4506], ["Si", 0.0, 0.3333, 0.4506], ["C", 1.0, 0.5, 0.4364], ["C", 0.1667, 0.8333, 0.4364], ["C", 0.0, 0.0, 0.4364], ["C", 0.1667, 0.3333, 0.4364], ["C", 0.3333, 0.6667, 0.4364], ["C", 0.3333, 0.1667, 0.4364], ["C", 0.5, 0.5, 0.4364], ["C", 0.6667, 0.8333, 0.4364], ["C", 0.5, 1.0, 0.4364], ["C", 0.6667, 0.3333, 0.4364], ["C", 0.8333, 0.6667, 0.4364], ["C", 0.8333, 0.1667, 0.4364], ["Si", 1.0, 0.5, 0.3934], ["Si", 0.1667, 0.8333, 0.3934], ["Si", 0.0, 0.0, 0.3934], ["Si", 0.1667, 0.3333, 0.3934], ["Si", 0.3333, 0.6667, 0.3934], ["Si", 0.3333, 0.1667, 0.3934], ["Si", 0.5, 0.5, 0.3934], ["Si", 0.6667, 0.8333, 0.3934], ["Si", 0.5, 1.0, 0.3934], ["Si", 0.6667, 0.3333, 0.3934], ["Si", 0.8333, 0.6667, 0.3934], ["Si", 0.8333, 0.1667, 0.3934], ["C", 0.1667, 0.6667, 0.3791], ["C", 0.3333, 0.0, 0.3791], ["C", 0.1667, 0.1667, 0.3791], ["C", 0.3333, 0.5, 0.3791], ["C", 0.5, 0.8333, 0.3791], ["C", 0.5, 0.3333, 0.3791], ["C", 0.6667, 0.6667, 0.3791], ["C", 0.8333, 0.0, 0.3791], ["C", 0.6667, 0.1667, 0.3791], ["C", 0.8333, 0.5, 0.3791], ["C", 0.0, 0.8333, 0.3791], ["C", 0.0, 0.3333, 0.3791], ["H", 0.1667, 0.6667, 0.3548], ["H", 0.3333, 0.0, 0.3548], ["H", 0.1667, 0.1667, 0.3548], ["H", 0.3333, 0.5, 0.3548], ["H", 0.5, 0.8333, 0.3548], ["H", 0.5, 0.3333, 0.3548], ["H", 0.6667, 0.6667, 0.3548], ["H", 0.8333, 0.0, 0.3548], ["H", 0.6667, 0.1667, 0.3548], ["H", 0.8333, 0.5, 0.3548], ["H", 0.0, 0.8333, 0.3548], ["H", 0.0, 0.3333, 0.3548], ["Si", 0.997, 0.5016, 0.9979], ["Si", 0.1639, 0.8355, 0.9995], ["Si", 0.9994, 0.002, 0.9995], ["Si", 0.1655, 0.3361, 0.9994], ["Si", 0.3259, 0.6671, 0.0], ["Si", 0.3317, 0.1686, 0.0001], ["Si", 0.4962, 0.5061, 0.0013], ["Si", 0.6653, 0.8337, 0.9996], ["Si", 0.4986, 0.9999, 0.9996], ["Si", 0.6646, 0.3337, 0.001], ["Si", 0.8326, 0.6668, 0.0005], ["Si", 0.8321, 0.1689, 0.9994], ["C", 0.1604, 0.6677, 0.0137], ["C", 0.3318, 0.001, 0.0138], ["C", 0.1652, 0.1681, 0.0138], ["C", 0.3291, 0.5023, 0.0149], ["C", 0.4981, 0.8332, 0.0135], ["C", 0.498, 0.3363, 0.0138], ["C", 0.6667, 0.669, 0.0146], ["C", 0.8322, 0.0017, 0.0134], ["C", 0.6645, 0.1664, 0.0142], ["C", 0.8321, 0.5, 0.014], ["C", 0.9989, 0.8355, 0.0141], ["C", 0.9984, 0.3363, 0.0133], ["Si", 0.165, 0.6664, 0.0568], ["Si", 0.3329, 0.9999, 0.0569], ["Si", 0.1663, 0.1668, 0.0569], ["Si", 0.3323, 0.5004, 0.0573], ["Si", 0.4998, 0.8333, 0.0568], ["Si", 0.4995, 0.3337, 0.0571], ["Si", 0.6668, 0.6673, 0.0573], ["Si", 0.8332, 0.0003, 0.0568], ["Si", 0.6664, 0.1664, 0.0571], ["Si", 0.8336, 0.5, 0.0571], ["Si", 0.0001, 0.8339, 0.0571], ["Si", 0.9998, 0.3343, 0.0566], ["C", 0.1667, 0.5, 0.0713], ["C", 0.3333, 0.8333, 0.0713], ["C", 0.1667, 1.0, 0.0713], ["C", 0.3333, 0.3333, 0.0713], ["C", 0.5, 0.6667, 0.0713], ["C", 0.5, 0.1667, 0.0713], ["C", 0.6667, 0.5, 0.0713], ["C", 0.8333, 0.8333, 0.0713], ["C", 0.6667, 1.0, 0.0713], ["C", 0.8333, 0.3333, 0.0713], ["C", 0.0, 0.6667, 0.0713], ["C", 0.0, 0.1667, 0.0713], ["Si", 0.1667, 0.5, 0.1143], ["Si", 0.3333, 0.8333, 0.1143], ["Si", 0.1667, 1.0, 0.1143], ["Si", 0.3333, 0.3333, 0.1143], ["Si", 0.5, 0.6667, 0.1143], ["Si", 0.5, 0.1667, 0.1143], ["Si", 0.6667, 0.5, 0.1143], ["Si", 0.8333, 0.8333, 0.1143], ["Si", 0.6667, 1.0, 0.1143], ["Si", 0.8333, 0.3333, 0.1143], ["Si", 0.0, 0.6667, 0.1143], ["Si", 0.0, 0.1667, 0.1143], ["C", 0.1667, 0.6667, 0.1286], ["C", 0.3333, 0.0, 0.1286], ["C", 0.1667, 0.1667, 0.1286], ["C", 0.3333, 0.5, 0.1286], ["C", 0.5, 0.8333, 0.1286], ["C", 0.5, 0.3333, 0.1286], ["C", 0.6667, 0.6667, 0.1286], ["C", 0.8333, 0.0, 0.1286], ["C", 0.6667, 0.1667, 0.1286], ["C", 0.8333, 0.5, 0.1286], ["C", 0.0, 0.8333, 0.1286], ["C", 0.0, 0.3333, 0.1286], ["Si", 0.1667, 0.6667, 0.1715], ["Si", 0.3333, 0.0, 0.1715], ["Si", 0.1667, 0.1667, 0.1715], ["Si", 0.3333, 0.5, 0.1715], ["Si", 0.5, 0.8333, 0.1715], ["Si", 0.5, 0.3333, 0.1715], ["Si", 0.6667, 0.6667, 0.1715], ["Si", 0.8333, 0.0, 0.1715], ["Si", 0.6667, 0.1667, 0.1715], ["Si", 0.8333, 0.5, 0.1715], ["Si", 0.0, 0.8333, 0.1715], ["Si", 0.0, 0.3333, 0.1715], ["C", 1.0, 0.5, 0.1856], ["C", 0.1667, 0.8333, 0.1856], ["C", 0.0, 0.0, 0.1856], ["C", 0.1667, 0.3333, 0.1856], ["C", 0.3333, 0.6667, 0.1856], ["C", 0.3333, 0.1667, 0.1856], ["C", 0.5, 0.5, 0.1856], ["C", 0.6667, 0.8333, 0.1856], ["C", 0.5, 1.0, 0.1856], ["C", 0.6667, 0.3333, 0.1856], ["C", 0.8333, 0.6667, 0.1856], ["C", 0.8333, 0.1667, 0.1856], ["Si", 1.0, 0.5, 0.2286], ["Si", 0.1667, 0.8333, 0.2286], ["Si", 0.0, 0.0, 0.2286], ["Si", 0.1667, 0.3333, 0.2286], ["Si", 0.3333, 0.6667, 0.2286], ["Si", 0.3333, 0.1667, 0.2286], ["Si", 0.5, 0.5, 0.2286], ["Si", 0.6667, 0.8333, 0.2286], ["Si", 0.5, 1.0, 0.2286], ["Si", 0.6667, 0.3333, 0.2286], ["Si", 0.8333, 0.6667, 0.2286], ["Si", 0.8333, 0.1667, 0.2286], ["C", 0.1667, 0.6667, 0.2429], ["C", 0.3333, 0.0, 0.2429], ["C", 0.1667, 0.1667, 0.2429], ["C", 0.3333, 0.5, 0.2429], ["C", 0.5, 0.8333, 0.2429], ["C", 0.5, 0.3333, 0.2429], ["C", 0.6667, 0.6667, 0.2429], ["C", 0.8333, 0.0, 0.2429], ["C", 0.6667, 0.1667, 0.2429], ["C", 0.8333, 0.5, 0.2429], ["C", 0.0, 0.8333, 0.2429], ["C", 0.0, 0.3333, 0.2429], ["H", 0.1667, 0.6667, 0.2672], ["H", 0.3333, 0.0, 0.2672], ["H", 0.1667, 0.1667, 0.2672], ["H", 0.3333, 0.5, 0.2672], ["H", 0.5, 0.8333, 0.2672], ["H", 0.5, 0.3333, 0.2672], ["H", 0.6667, 0.6667, 0.2672], ["H", 0.8333, 0.0, 0.2672], ["H", 0.6667, 0.1667, 0.2672], ["H", 0.8333, 0.5, 0.2672], ["H", 0.0, 0.8333, 0.2672], ["H", 0.0, 0.3333, 0.2672], ["O", 0.3131, 0.6685, 0.6614], ["O", 0.5572, 0.9848, 0.7485], ["N", 0.6316, 0.1731, 0.9028], ["Hf", 0.7223, 0.039, 0.8884], ["La", 0.6436, 0.4165, 0.6831], ["Hf", 0.5383, 0.0693, 0.7084], ["La", 0.5843, 0.0567, 0.8041], ["O", 0.3714, 0.3949, 0.7327], ["O", 0.4922, 0.9977, 0.9622], ["O", 0.3563, 0.1541, 0.9041], ["O", 0.0156, 0.4778, 0.8095], ["N", 0.4917, 0.2215, 0.7202], ["O", 0.8641, 0.5649, 0.8426], ["O", 0.6669, 0.8901, 0.7939], ["O", 0.8301, 0.1533, 0.6571], ["O", 0.9551, 0.7708, 0.9061], ["La", 0.0935, 0.6755, 0.6927], ["Hf", 0.7774, 0.6239, 0.8781], ["O", 0.9864, 0.5028, 0.9594], ["O", 0.3094, 0.6675, 0.9636], ["O", 0.5097, 0.4427, 0.7938], ["Hf", 0.6686, 0.4367, 0.8172], ["O", 0.841, 0.672, 0.9635], ["Hf", 0.3138, 0.8334, 0.7573], ["O", 0.8416, 0.4904, 0.9069], ["Hf", 0.171, 0.3309, 0.744], ["La", 0.4563, 0.6347, 0.6958], ["O", 0.3292, 0.2292, 0.8397], ["Hf", 0.9767, 0.2743, 0.6875], ["O", 0.6664, 0.332, 0.9635], ["La", 0.4544, 0.6399, 0.7895], ["O", 0.4052, 0.0289, 0.8428], ["O", 0.405, 0.6068, 0.8432], ["O", 0.3677, 0.8068, 0.8012], ["Hf", 0.2362, 0.0425, 0.8168], ["O", 0.7807, 0.0593, 0.845], ["La", 0.2134, 0.0766, 0.696], ["O", 0.3585, 0.6835, 0.7433], ["O", 0.6756, 0.268, 0.8376], ["La", 0.8041, 0.003, 0.7455], ["O", 0.2189, 0.1903, 0.7787], ["O", 0.2576, 0.8405, 0.9081], ["Hf", 0.5078, 0.2036, 0.8702], ["O", 0.1165, 0.5857, 0.8895], ["La", 0.8697, 0.3893, 0.7551], ["Hf", 0.8292, 0.9145, 0.8205], ["Hf", 0.845, 0.8227, 0.6814], ["O", 0.6732, 0.8288, 0.6607], ["O", 0.2217, 0.4339, 0.7851], ["Hf", 0.346, 0.0064, 0.9362], ["O", 0.9354, 0.1974, 0.7811], ["O", 0.3347, 0.1665, 0.9624], ["O", 0.5191, 0.0248, 0.6625], ["O", 0.8172, 0.5757, 0.7854], ["Hf", 0.4388, 0.2682, 0.7619], ["O", 0.3593, 0.0528, 0.7799], ["O", 0.134, 0.834, 0.8308], ["O", 0.3615, 0.1874, 0.6579], ["O", 0.8332, 0.5382, 0.7225], ["La", 0.3125, 0.7726, 0.8587], ["O", 0.0779, 0.4357, 0.7217], ["O", 0.9941, 0.9963, 0.9617], ["N", 0.5091, 0.5058, 0.6626], ["La", 0.5259, 0.3903, 0.9301], ["Hf", 0.8016, 0.3076, 0.9332], ["O", 0.7754, 0.2023, 0.7152], ["O", 0.1666, 0.8422, 0.9613], ["O", 0.6639, 0.6551, 0.912], ["Hf", 0.1046, 0.2549, 0.8094], ["O", 0.916, 0.2516, 0.9033], ["O", 0.0459, 0.049, 0.8256], ["O", 0.4901, 0.5188, 0.9645], ["Hf", 0.0564, 0.6681, 0.9242], ["Hf", 0.8913, 0.7246, 0.7478], ["O", 0.9801, 0.4668, 0.6603], ["O", 0.1709, 0.8574, 0.6587], ["O", 0.3189, 0.9144, 0.7147], ["O", 0.0069, 0.8477, 0.7119], ["O", 0.8317, 0.1783, 0.9623], ["La", 0.094, 0.2002, 0.9224], ["O", 0.1651, 0.333, 0.9627], ["O", 0.6699, 0.8271, 0.9619], ["O", 0.8914, 0.8665, 0.7786], ["La", 0.94, 0.3938, 0.8602], ["O", 0.1504, 0.3257, 0.6601], ["N", 0.8423, 0.6593, 0.6607], ["La", 0.4511, 0.6785, 0.927], ["O", 0.3389, 0.4281, 0.9043], ["O", 0.1416, 0.3366, 0.8512], ["Hf", 0.0178, 0.6596, 0.8054], ["O", 0.6321, 0.2911, 0.7806], ["O", 0.7564, 0.7437, 0.8452], ["Hf", 0.366, 0.4219, 0.8603], ["O", 0.8541, 0.9778, 0.9067], ["N", 0.5773, 0.4324, 0.8653], ["O", 0.7275, 0.7569, 0.722], ["O", 0.5317, 0.861, 0.8879], ["N", 0.0856, 0.7227, 0.7608], ["Hf", 0.833, 0.8237, 0.9366], ["N", 0.0319, 0.1572, 0.7171], ["O", 0.0008, 0.9968, 0.6583]]}, "structure_after_r2scan": {"lattice_angstrom": [[9.228, 5.328, 0.0], [-9.228, 5.328, 0.0], [0.0, 0.0, 44.057]], "sites_fractional": [["Si", 0.9973, 0.4916, 0.6224], ["Si", 0.1675, 0.8397, 0.6222], ["Si", 0.0024, 0.0013, 0.6211], ["Si", 0.1663, 0.3329, 0.6228], ["Si", 0.3276, 0.667, 0.6239], ["Si", 0.3384, 0.1703, 0.6224], ["Si", 0.5002, 0.5088, 0.6246], ["Si", 0.6693, 0.8346, 0.6225], ["Si", 0.501, 0.0024, 0.6254], ["Si", 0.6672, 0.3329, 0.6125], ["Si", 0.8338, 0.6645, 0.6223], ["Si", 0.8351, 0.1646, 0.621], ["C", 0.1622, 0.6665, 0.609], ["C", 0.3377, 0.003, 0.6084], ["C", 0.1701, 0.1682, 0.6081], ["C", 0.3317, 0.5017, 0.6089], ["C", 0.4998, 0.8346, 0.6101], ["C", 0.5024, 0.3392, 0.608], ["C", 0.668, 0.6681, 0.6079], ["C", 0.8342, 0.9993, 0.6072], ["C", 0.6662, 0.1646, 0.6078], ["C", 0.8354, 0.4991, 0.6071], ["C", 0.9995, 0.8334, 0.6072], ["C", 0.0003, 0.331, 0.6069], ["Si", 0.1659, 0.6662, 0.5657], ["Si", 0.3339, 0.9999, 0.5655], ["Si", 0.167, 0.1665, 0.5652], ["Si", 0.3332, 0.5009, 0.5658], ["Si", 0.4993, 0.8332, 0.5661], ["Si", 0.4998, 0.3349, 0.5642], ["Si", 0.6667, 0.6674, 0.5654], ["Si", 0.8338, 0.9994, 0.5648], ["Si", 0.6661, 0.1651, 0.5641], ["Si", 0.8345, 0.5007, 0.5638], ["Si", 0.9995, 0.8335, 0.5649], ["Si", 0.0009, 0.3331, 0.5648], ["C", 0.1667, 0.5, 0.5507], ["C", 0.3333, 0.8333, 0.5507], ["C", 0.1667, 1.0, 0.5507], ["C", 0.3333, 0.3333, 0.5507], ["C", 0.5, 0.6667, 0.5507], ["C", 0.5, 0.1667, 0.5507], ["C", 0.6667, 0.5, 0.5507], ["C", 0.8333, 0.8333, 0.5507], ["C", 0.6667, 1.0, 0.5507], ["C", 0.8333, 0.3333, 0.5507], ["C", 0.0, 0.6667, 0.5507], ["C", 0.0, 0.1667, 0.5507], ["Si", 0.1667, 0.5, 0.5077], ["Si", 0.3333, 0.8333, 0.5077], ["Si", 0.1667, 1.0, 0.5077], ["Si", 0.3333, 0.3333, 0.5077], ["Si", 0.5, 0.6667, 0.5077], ["Si", 0.5, 0.1667, 0.5077], ["Si", 0.6667, 0.5, 0.5077], ["Si", 0.8333, 0.8333, 0.5077], ["Si", 0.6667, 1.0, 0.5077], ["Si", 0.8333, 0.3333, 0.5077], ["Si", 0.0, 0.6667, 0.5077], ["Si", 0.0, 0.1667, 0.5077], ["C", 0.1667, 0.6667, 0.4934], ["C", 0.3333, 0.0, 0.4934], ["C", 0.1667, 0.1667, 0.4934], ["C", 0.3333, 0.5, 0.4934], ["C", 0.5, 0.8333, 0.4934], ["C", 0.5, 0.3333, 0.4934], ["C", 0.6667, 0.6667, 0.4934], ["C", 0.8333, 0.0, 0.4934], ["C", 0.6667, 0.1667, 0.4934], ["C", 0.8333, 0.5, 0.4934], ["C", 0.0, 0.8333, 0.4934], ["C", 0.0, 0.3333, 0.4934], ["Si", 0.1667, 0.6667, 0.4506], ["Si", 0.3333, 0.0, 0.4506], ["Si", 0.1667, 0.1667, 0.4506], ["Si", 0.3333, 0.5, 0.4506], ["Si", 0.5, 0.8333, 0.4506], ["Si", 0.5, 0.3333, 0.4506], ["Si", 0.6667, 0.6667, 0.4506], ["Si", 0.8333, 0.0, 0.4506], ["Si", 0.6667, 0.1667, 0.4506], ["Si", 0.8333, 0.5, 0.4506], ["Si", 0.0, 0.8333, 0.4506], ["Si", 0.0, 0.3333, 0.4506], ["C", 1.0, 0.5, 0.4364], ["C", 0.1667, 0.8333, 0.4364], ["C", 0.0, 0.0, 0.4364], ["C", 0.1667, 0.3333, 0.4364], ["C", 0.3333, 0.6667, 0.4364], ["C", 0.3333, 0.1667, 0.4364], ["C", 0.5, 0.5, 0.4364], ["C", 0.6667, 0.8333, 0.4364], ["C", 0.5, 1.0, 0.4364], ["C", 0.6667, 0.3333, 0.4364], ["C", 0.8333, 0.6667, 0.4364], ["C", 0.8333, 0.1667, 0.4364], ["Si", 1.0, 0.5, 0.3934], ["Si", 0.1667, 0.8333, 0.3934], ["Si", 0.0, 0.0, 0.3934], ["Si", 0.1667, 0.3333, 0.3934], ["Si", 0.3333, 0.6667, 0.3934], ["Si", 0.3333, 0.1667, 0.3934], ["Si", 0.5, 0.5, 0.3934], ["Si", 0.6667, 0.8333, 0.3934], ["Si", 0.5, 1.0, 0.3934], ["Si", 0.6667, 0.3333, 0.3934], ["Si", 0.8333, 0.6667, 0.3934], ["Si", 0.8333, 0.1667, 0.3934], ["C", 0.1667, 0.6667, 0.3791], ["C", 0.3333, 0.0, 0.3791], ["C", 0.1667, 0.1667, 0.3791], ["C", 0.3333, 0.5, 0.3791], ["C", 0.5, 0.8333, 0.3791], ["C", 0.5, 0.3333, 0.3791], ["C", 0.6667, 0.6667, 0.3791], ["C", 0.8333, 0.0, 0.3791], ["C", 0.6667, 0.1667, 0.3791], ["C", 0.8333, 0.5, 0.3791], ["C", 0.0, 0.8333, 0.3791], ["C", 0.0, 0.3333, 0.3791], ["H", 0.1667, 0.6667, 0.3548], ["H", 0.3333, 0.0, 0.3548], ["H", 0.1667, 0.1667, 0.3548], ["H", 0.3333, 0.5, 0.3548], ["H", 0.5, 0.8333, 0.3548], ["H", 0.5, 0.3333, 0.3548], ["H", 0.6667, 0.6667, 0.3548], ["H", 0.8333, 0.0, 0.3548], ["H", 0.6667, 0.1667, 0.3548], ["H", 0.8333, 0.5, 0.3548], ["H", 0.0, 0.8333, 0.3548], ["H", 0.0, 0.3333, 0.3548], ["Si", 0.9991, 0.4991, 0.9985], ["Si", 0.1639, 0.8318, 0.9999], ["Si", 0.9997, 0.9983, 0.0002], ["Si", 0.1661, 0.3338, 0.9997], ["Si", 0.3281, 0.6656, 0.0001], ["Si", 0.3316, 0.1654, 0.9999], ["Si", 0.4971, 0.5019, 0.001], ["Si", 0.666, 0.8304, 0.9995], ["Si", 0.5006, 0.9983, 0.0002], ["Si", 0.6672, 0.331, 0.0007], ["Si", 0.8328, 0.6633, 0.0012], ["Si", 0.8334, 0.1657, 0.9999], ["C", 0.1624, 0.6655, 0.014], ["C", 0.3323, 0.9985, 0.0139], ["C", 0.1658, 0.1659, 0.0139], ["C", 0.3307, 0.5003, 0.0147], ["C", 0.4996, 0.8314, 0.0136], ["C", 0.4994, 0.3331, 0.0135], ["C", 0.6664, 0.6656, 0.0147], ["C", 0.8325, 0.9985, 0.0137], ["C", 0.666, 0.1645, 0.0145], ["C", 0.8333, 0.4973, 0.0143], ["C", 0.9995, 0.8325, 0.0145], ["C", 0.9995, 0.3338, 0.0137], ["Si", 0.1653, 0.666, 0.0569], ["Si", 0.3329, 0.9995, 0.0569], ["Si", 0.1664, 0.1664, 0.0569], ["Si", 0.3326, 0.5, 0.0571], ["Si", 0.5002, 0.8329, 0.0568], ["Si", 0.4998, 0.3332, 0.0569], ["Si", 0.6666, 0.6667, 0.0572], ["Si", 0.833, 0.9996, 0.0568], ["Si", 0.6666, 0.1661, 0.0571], ["Si", 0.8337, 0.4993, 0.0571], ["Si", 0.0002, 0.8333, 0.0572], ["Si", 1.0, 0.3339, 0.0567], ["C", 0.1667, 0.5, 0.0713], ["C", 0.3333, 0.8333, 0.0713], ["C", 0.1667, 1.0, 0.0713], ["C", 0.3333, 0.3333, 0.0713], ["C", 0.5, 0.6667, 0.0713], ["C", 0.5, 0.1667, 0.0713], ["C", 0.6667, 0.5, 0.0713], ["C", 0.8333, 0.8333, 0.0713], ["C", 0.6667, 1.0, 0.0713], ["C", 0.8333, 0.3333, 0.0713], ["C", 0.0, 0.6667, 0.0713], ["C", 0.0, 0.1667, 0.0713], ["Si", 0.1667, 0.5, 0.1143], ["Si", 0.3333, 0.8333, 0.1143], ["Si", 0.1667, 1.0, 0.1143], ["Si", 0.3333, 0.3333, 0.1143], ["Si", 0.5, 0.6667, 0.1143], ["Si", 0.5, 0.1667, 0.1143], ["Si", 0.6667, 0.5, 0.1143], ["Si", 0.8333, 0.8333, 0.1143], ["Si", 0.6667, 1.0, 0.1143], ["Si", 0.8333, 0.3333, 0.1143], ["Si", 0.0, 0.6667, 0.1143], ["Si", 0.0, 0.1667, 0.1143], ["C", 0.1667, 0.6667, 0.1286], ["C", 0.3333, 0.0, 0.1286], ["C", 0.1667, 0.1667, 0.1286], ["C", 0.3333, 0.5, 0.1286], ["C", 0.5, 0.8333, 0.1286], ["C", 0.5, 0.3333, 0.1286], ["C", 0.6667, 0.6667, 0.1286], ["C", 0.8333, 0.0, 0.1286], ["C", 0.6667, 0.1667, 0.1286], ["C", 0.8333, 0.5, 0.1286], ["C", 0.0, 0.8333, 0.1286], ["C", 0.0, 0.3333, 0.1286], ["Si", 0.1667, 0.6667, 0.1715], ["Si", 0.3333, 0.0, 0.1715], ["Si", 0.1667, 0.1667, 0.1715], ["Si", 0.3333, 0.5, 0.1715], ["Si", 0.5, 0.8333, 0.1715], ["Si", 0.5, 0.3333, 0.1715], ["Si", 0.6667, 0.6667, 0.1715], ["Si", 0.8333, 0.0, 0.1715], ["Si", 0.6667, 0.1667, 0.1715], ["Si", 0.8333, 0.5, 0.1715], ["Si", 0.0, 0.8333, 0.1715], ["Si", 0.0, 0.3333, 0.1715], ["C", 1.0, 0.5, 0.1856], ["C", 0.1667, 0.8333, 0.1856], ["C", 0.0, 0.0, 0.1856], ["C", 0.1667, 0.3333, 0.1856], ["C", 0.3333, 0.6667, 0.1856], ["C", 0.3333, 0.1667, 0.1856], ["C", 0.5, 0.5, 0.1856], ["C", 0.6667, 0.8333, 0.1856], ["C", 0.5, 1.0, 0.1856], ["C", 0.6667, 0.3333, 0.1856], ["C", 0.8333, 0.6667, 0.1856], ["C", 0.8333, 0.1667, 0.1856], ["Si", 1.0, 0.5, 0.2286], ["Si", 0.1667, 0.8333, 0.2286], ["Si", 0.0, 0.0, 0.2286], ["Si", 0.1667, 0.3333, 0.2286], ["Si", 0.3333, 0.6667, 0.2286], ["Si", 0.3333, 0.1667, 0.2286], ["Si", 0.5, 0.5, 0.2286], ["Si", 0.6667, 0.8333, 0.2286], ["Si", 0.5, 1.0, 0.2286], ["Si", 0.6667, 0.3333, 0.2286], ["Si", 0.8333, 0.6667, 0.2286], ["Si", 0.8333, 0.1667, 0.2286], ["C", 0.1667, 0.6667, 0.2429], ["C", 0.3333, 0.0, 0.2429], ["C", 0.1667, 0.1667, 0.2429], ["C", 0.3333, 0.5, 0.2429], ["C", 0.5, 0.8333, 0.2429], ["C", 0.5, 0.3333, 0.2429], ["C", 0.6667, 0.6667, 0.2429], ["C", 0.8333, 0.0, 0.2429], ["C", 0.6667, 0.1667, 0.2429], ["C", 0.8333, 0.5, 0.2429], ["C", 0.0, 0.8333, 0.2429], ["C", 0.0, 0.3333, 0.2429], ["H", 0.1667, 0.6667, 0.2672], ["H", 0.3333, 0.0, 0.2672], ["H", 0.1667, 0.1667, 0.2672], ["H", 0.3333, 0.5, 0.2672], ["H", 0.5, 0.8333, 0.2672], ["H", 0.5, 0.3333, 0.2672], ["H", 0.6667, 0.6667, 0.2672], ["H", 0.8333, 0.0, 0.2672], ["H", 0.6667, 0.1667, 0.2672], ["H", 0.8333, 0.5, 0.2672], ["H", 0.0, 0.8333, 0.2672], ["H", 0.0, 0.3333, 0.2672], ["O", 0.3131, 0.6706, 0.6609], ["O", 0.558, 0.963, 0.747], ["N", 0.6517, 0.1703, 0.9028], ["Hf", 0.7327, 0.0289, 0.8901], ["La", 0.6148, 0.4196, 0.6882], ["Hf", 0.5424, 0.0625, 0.7085], ["La", 0.5978, 0.0484, 0.8035], ["O", 0.4272, 0.4315, 0.7328], ["O", 0.4973, 0.9984, 0.9628], ["O", 0.3724, 0.1442, 0.905], ["O", 0.0059, 0.4663, 0.8071], ["N", 0.483, 0.2049, 0.7207], ["O", 0.8718, 0.552, 0.8437], ["O", 0.6645, 0.8679, 0.7959], ["O", 0.8287, 0.1557, 0.6574], ["O", 0.9654, 0.7651, 0.9075], ["La", 0.0933, 0.6704, 0.6915], ["Hf", 0.7926, 0.6215, 0.8787], ["O", 0.9931, 0.5001, 0.9601], ["O", 0.3149, 0.6683, 0.9635], ["O", 0.5031, 0.4266, 0.7992], ["Hf", 0.6772, 0.4272, 0.8183], ["O", 0.8399, 0.6649, 0.9643], ["Hf", 0.3135, 0.8136, 0.7565], ["O", 0.855, 0.4867, 0.907], ["Hf", 0.2173, 0.377, 0.7382], ["La", 0.4792, 0.6746, 0.6943], ["O", 0.3454, 0.2043, 0.8434], ["Hf", 0.9803, 0.2792, 0.6872], ["O", 0.6748, 0.3278, 0.9632], ["La", 0.4627, 0.6306, 0.7897], ["O", 0.4264, 0.0099, 0.8446], ["O", 0.4148, 0.5957, 0.8422], ["O", 0.3714, 0.7942, 0.7995], ["Hf", 0.2526, 0.0185, 0.8213], ["O", 0.7892, 0.0496, 0.8467], ["La", 0.2135, 0.0705, 0.6971], ["O", 0.3445, 0.6534, 0.7414], ["O", 0.6866, 0.2574, 0.8372], ["La", 0.8182, 0.0047, 0.7449], ["O", 0.234, 0.2119, 0.7689], ["O", 0.269, 0.8289, 0.9091], ["Hf", 0.5234, 0.1933, 0.8706], ["O", 0.1278, 0.5728, 0.8893], ["La", 0.884, 0.3912, 0.7553], ["Hf", 0.843, 0.9185, 0.82], ["Hf", 0.8501, 0.8183, 0.6808], ["O", 0.6833, 0.8365, 0.6601], ["O", 0.2037, 0.4292, 0.7802], ["Hf", 0.3462, 0.9953, 0.9375], ["O", 0.9057, 0.1566, 0.7885], ["O", 0.332, 0.1597, 0.9622], ["O", 0.5195, 0.0226, 0.6625], ["O", 0.8186, 0.5812, 0.7871], ["Hf", 0.4466, 0.266, 0.7626], ["O", 0.3619, 0.0512, 0.7824], ["O", 0.146, 0.8121, 0.8349], ["O", 0.3633, 0.1917, 0.6586], ["O", 0.8237, 0.5304, 0.7243], ["La", 0.3274, 0.7581, 0.86], ["O", 0.0797, 0.4494, 0.7182], ["O", 0.9955, 0.9891, 0.9625], ["N", 0.5021, 0.5178, 0.663], ["La", 0.536, 0.3827, 0.9296], ["Hf", 0.817, 0.305, 0.9333], ["O", 0.7773, 0.1945, 0.7164], ["O", 0.1662, 0.8351, 0.9617], ["O", 0.6711, 0.6472, 0.9118], ["Hf", 0.1095, 0.2383, 0.8025], ["O", 0.9348, 0.2487, 0.9042], ["O", 0.0694, 0.0384, 0.8202], ["O", 0.4914, 0.5091, 0.964], ["Hf", 0.0672, 0.6595, 0.9242], ["Hf", 0.8952, 0.7207, 0.7484], ["O", 0.981, 0.4663, 0.6594], ["O", 0.1707, 0.8592, 0.6587], ["O", 0.3228, 0.8999, 0.7144], ["O", 0.0085, 0.8438, 0.7117], ["O", 0.8351, 0.1725, 0.963], ["La", 0.1059, 0.1892, 0.9243], ["O", 0.167, 0.3323, 0.9629], ["O", 0.671, 0.8203, 0.9618], ["O", 0.8947, 0.8692, 0.7763], ["La", 0.9512, 0.377, 0.8593], ["O", 0.1493, 0.3238, 0.6596], ["N", 0.8366, 0.6492, 0.6608], ["La", 0.4492, 0.6592, 0.9274], ["O", 0.3421, 0.4118, 0.9016], ["O", 0.1562, 0.3219, 0.8439], ["Hf", 0.0179, 0.6522, 0.8067], ["O", 0.6418, 0.2892, 0.7803], ["O", 0.7915, 0.7533, 0.8457], ["Hf", 0.376, 0.4059, 0.858], ["O", 0.8701, 0.9737, 0.9076], ["N", 0.5898, 0.4245, 0.8658], ["O", 0.7304, 0.7586, 0.7205], ["O", 0.5449, 0.8488, 0.8901], ["N", 0.0869, 0.7177, 0.7617], ["Hf", 0.8355, 0.815, 0.9374], ["N", 0.0549, 0.1831, 0.7183], ["O", 0.0007, 0.9964, 0.6586]]}, "definitions": "The barrier for holes is the channel's valence edge less the insulator's, and that for electrons is the insulator's conduction edge less the channel's. By our own rule, the glass's valence edge passes over one filled level for every 20 anions, which in oxides usually puts it 0.2 to 0.7 eV under the highest, and with nitrogen can put it further. Its conduction edge passes over up to as many empty levels that are spread over fewer than ten atoms.", "run_times": ["r²SCAN and HSE06 on the channel's crystal (8 atoms): 8 s on 16 vCPUs (Intel Xeon).", "melt, quench and vibrations of the glass with PET-MAD, 6 runs (95 atoms): 2,082 to 2,188 s each on 4 vCPUs (AMD EPYC).", "r²SCAN relaxation of the glass in the DFT code, 6 runs (95 atoms): 188 to 1,425 s each on 16 vCPUs (AMD EPYC, Intel Xeon).", "levels of the glass in the DFT code, once with HSE06 and twice with dielectric-dependent PBE0, 6 runs (95 atoms): 432 to 1,003 s each on 16 vCPUs (AMD EPYC, Intel Xeon).", "melt and quench of the insulator on the channel with PET-MAD, 10 runs (269 atoms): 1,125 to 1,647 s each on 16 vCPUs (AMD EPYC).", "r²SCAN relaxation of the stack in the DFT code, 10 runs (365 atoms): 278 to 501 s each on 16 vCPUs (Intel Xeon)."]}